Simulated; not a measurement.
{"material": "amorphous SiO₂/largely crystalline HfO₂ with an oxide layer of 50% Ga and 50% In, at 10.9×10¹⁴ cations/cm²", "family": "thinner and thicker dipole layers between amorphous silica and largely crystalline hafnia", "design": {"dopant": "In", "codopant": "Ga", "share": 50, "cations": 12}, "added_cations_1e14_per_cm2": {"Ga": 5.44, "In": 5.44}, "method": "Learned potentials made this structure. NEP89 quenched the two films, and PET-MAD relaxed them, and then, with every mass set to 25 u, melted the middle of the stack at 5000 K, held it at 3200 K for 4.5 ps, cooled it to 1400 K in 9 ps and then to 100 K, and relaxed it. r²SCAN at 500 eV (PAW, Γ point, dipole correction) then relaxed it for up to 12 steps, towards 0.12 eV/Å. Atoms tagged 0 stayed where the potentials put them, and those tagged 2 moved as one body. The undoped stacks' and crystalline oxides' values were calculated beforehand in the DFT code, with the same PAW files. A threshold shift is the vacuum step of a blank, which is the same stack with a layer of HfO₂, less this stack's. The blank's layer has as many cations as this one. What HSE06 adds to the blank is taken from a blank with eight. No cell was tested for whether bonds still join the silica to the hafnia.", "check_against_measurements": "At this dose the method failed its check. With La, Al and Y, mean shifts from the blank were 0.37 V off, where predicting no shift gives 0.29, though the three came out in the measured order. From the stack with no layer, which wasn't the check's zero, they were 0.20 V off. The measured values were interpolated or scaled from other doses, and the other elements and quantities are unchecked at this one. No measured shift was compared for Ga. No measured shift was compared for In.", "limits": "There is no silicon channel, gate metal or fixed charge, and the layer was put at the interface by hand. The potentials have no explicit long-range electrostatics. PET-MAD's energies favour large dipoles more than r²SCAN's do, so it probably exaggerates differences between layers. The slab's free faces can set its gap. The melt's height is fixed by an assumed volume for each oxide, which the added thickness mostly repeats.", "note": "This is one small glass. Its step scatters from glass to glass by 0.6 to 1.2 V, depending on the layer, so only the mean of many is a prediction. A state's shares are as the DFT code divides it among the atoms, and another division would give other shares.", "zero_of_the_shifts": "The blank only adds HfO₂ to HfO₂, which should shift nothing, yet its vacuum step lies 0.41 ± 0.05 V from that of the stack with no layer, for an unknown cause. So the zero of these shifts is unsure by about that much, and those from the blank were mostly more negative than the measured ones. This layer's mean shift is negative from the blank and positive from the stack with no layer, so the calculation doesn't show which way it moves a threshold.", "threshold_shift_of_all_cells_V": {"mean": -0.045, "standard_error": 0.074, "cells": 126, "mean_from_the_stack_with_no_layer": 0.359}, "r2SCAN": {"vacuum_step_hafnia_less_silica_eV": -1.179, "slab_gap_eV": 2.938, "highest_filled_state_shares": {"Si": 0.02, "O": 0.95, "Hf": 0.02, "In": 0.01, "Ga": 0.01}, "lowest_empty_state_shares": {"Si": 0.02, "O": 0.56, "Hf": 0.04, "In": 0.26, "Ga": 0.11}, "threshold_shift_V": -0.084, "largest_force_left_eV_per_angstrom": 0.092, "dopants": {"Ga": {"effective_coordination_number": 4.25, "oxygen_bond_angstrom": 1.894, "share_of_its_oxygens_on_Si": 0.05, "share_of_its_oxygens_on_Hf": 0.62}, "In": {"effective_coordination_number": 4.8, "oxygen_bond_angstrom": 2.143, "share_of_its_oxygens_on_Si": 0.25, "share_of_its_oxygens_on_Hf": 0.5}}, "Si_O_Si_bridges": 45, "oxygens_on_one_Si": 6, "O_O_bonds": 0}, "structure_from_the_learned_potentials": {"cell_angstrom": [10.5, 10.5, 30.0], "elements": "Si Si O O Si O Si O Si Si O O O O O O Si O O Si O O Si O O O O O Si O O O O Si O O Si Si O O Si O Si Si O O Si Si O O O O O O Si O O O O O O O Si O O Si O Si Si O O Si O O O Hf Hf O Hf Hf O Hf Hf O O O O O O Hf O O O O O O O O O Hf Hf O O O Hf Hf O O O Hf O O O O Hf O Hf O O Hf Hf O Hf Hf Hf Hf O O O O O Hf O Hf O O O O O Hf O O O Hf In O Ga In O O O O Ga O O Ga Ga O In O O O O In Ga In O O O O O O In Ga", "tags": "101011110001111000100001101100000001100111100011101010011100011000010001112212221112122122111221222121121112122221211122121121211122221121211122111111111111111111111111111111", "positions_angstrom": [[0.671, 4.096, 11.933], [3.743, 7.962, 6.222], [4.428, 10.266, 13.089], [6.683, 7.696, 8.117], [8.94, 6.384, 12.095], [1.145, 7.672, 9.608], [7.283, 0.319, 11.831], [2.737, 5.638, 9.276], [7.82, 4.75, 7.275], [2.595, 2.684, 7.552], [5.491, 1.182, 6.389], [5.641, 7.72, 12.886], [4.671, 5.377, 12.435], [6.247, 1.499, 12.326], [6.465, 10.117, 10.552], [7.615, 5.301, 8.794], [2.109, 6.927, 8.532], [10.08, 1.79, 8.388], [5.944, 6.783, 10.481], [6.416, 6.373, 9.002], [4.412, 10.348, 8.351], [3.906, 3.559, 7.871], [4.159, 0.345, 6.814], [8.72, 0.938, 11.448], [7.513, 9.97, 13.21], [9.396, 4.462, 7.112], [3.994, 2.665, 12.66], [4.258, 0.92, 10.7], [6.806, 7.455, 6.506], [1.114, 6.364, 7.4], [6.284, 1.548, 8.885], [2.072, 2.208, 8.988], [2.573, 7.153, 5.37], [4.028, 4.717, 8.992], [5.128, 5.672, 8.339], [0.231, 3.487, 10.471], [10.057, 8.078, 9.669], [6.64, 1.864, 7.32], [7.368, 5.939, 6.25], [2.249, 4.579, 11.824], [4.884, 8.852, 13.803], [10.187, 5.381, 12.175], [10.141, 0.109, 11.5], [9.496, 8.738, 6.578], [3.752, 9.564, 5.922], [1.523, 3.654, 6.878], [4.651, 1.202, 12.247], [0.599, 2.131, 9.642], [4.409, 3.961, 10.37], [0.493, 5.216, 5.182], [7.423, 5.708, 12.221], [6.892, 3.44, 7.043], [0.625, 3.203, 13.252], [9.544, 8.254, 8.139], [1.056, 6.641, 5.808], [9.129, 7.119, 10.644], [9.9, 9.48, 10.379], [0.068, 10.032, 12.928], [3.296, 7.754, 7.787], [2.926, 1.389, 6.661], [8.011, 1.134, 6.922], [0.764, 1.038, 10.818], [3.776, 4.104, 11.856], [10.473, 7.84, 5.625], [5.292, 7.533, 5.89], [9.605, 1.288, 6.894], [10.063, 10.273, 6.512], [5.35, 0.42, 9.593], [0.107, 3.94, 6.174], [7.954, 8.522, 6.035], [10.096, 2.412, 5.786], [5.933, 6.362, 12.029], [3.193, 2.716, 20.928], [1.238, 9.786, 20.952], [1.956, 4.002, 23.001], [8.676, 0.501, 24.382], [3.857, 1.337, 16.918], [4.675, 7.507, 22.807], [3.429, 0.503, 24.392], [6.09, 2.253, 23.282], [9.417, 4.821, 15.112], [0.853, 1.732, 17.579], [5.654, 8.276, 17.168], [9.927, 4.005, 22.796], [0.574, 2.022, 21.166], [9.926, 0.504, 22.8], [4.725, 2.257, 24.758], [9.271, 8.916, 20.567], [4.675, 0.507, 22.804], [0.843, 5.753, 23.282], [10.369, 2.471, 15.987], [8.074, 0.929, 19.923], [0.322, 3.256, 18.765], [9.924, 7.504, 22.797], [1.956, 7.505, 23.002], [6.37, 4.2, 19.188], [9.974, 2.256, 24.756], [7.534, 9.254, 24.806], [7.533, 5.749, 24.811], [6.138, 0.503, 20.076], [6.09, 9.253, 23.284], [3.638, 4.787, 19.174], [4.316, 6.607, 16.588], [2.283, 2.254, 24.818], [9.485, 7.011, 20.574], [9.888, 0.242, 20.519], [4.059, 9.684, 17.099], [2.284, 9.254, 24.817], [2.309, 0.824, 18.852], [3.428, 7.504, 24.394], [7.205, 0.503, 22.991], [4.675, 4.011, 22.807], [1.955, 0.503, 23.004], [4.72, 7.773, 18.956], [0.842, 2.253, 23.286], [5.224, 1.547, 18.497], [7.811, 5.538, 18.527], [5.597, 5.671, 21.261], [9.974, 9.25, 24.757], [8.679, 7.5, 24.383], [0.067, 3.957, 20.545], [7.532, 2.251, 24.805], [2.67, 0.878, 20.887], [5.66, 7.544, 20.643], [0.842, 9.253, 23.285], [3.321, 4.829, 17.278], [7.206, 4.003, 22.992], [7.625, 1.682, 17.025], [4.132, 10.123, 20.329], [3.542, 7.999, 14.322], [7.202, 7.501, 22.998], [3.428, 4.003, 24.393], [9.974, 5.751, 24.754], [8.678, 4.001, 24.381], [0.654, 5.823, 21.095], [9.704, 6.689, 18.508], [4.725, 5.754, 24.768], [7.785, 4.204, 17.055], [2.282, 5.754, 24.813], [4.786, 3.9, 20.603], [10.061, 0.297, 18.38], [5.899, 2.206, 21.137], [4.727, 9.256, 24.763], [6.088, 5.751, 23.29], [2.949, 9.175, 18.956], [1.794, 8.086, 17.78], [8.311, 0.082, 17.715], [7.798, 6.029, 15.079], [3.13, 4.665, 14.912], [1.387, 5.422, 16.792], [6.358, 9.3, 21.222], [7.335, 2.705, 14.613], [4.179, 6.145, 14.77], [8.868, 4.894, 20.196], [6.757, 9.656, 18.24], [5.64, 3.395, 15.023], [6.453, 2.912, 17.855], [2.04, 0.522, 16.187], [2.245, 8.992, 15.87], [0.368, 8.021, 15.586], [5.017, 3.573, 16.778], [5.894, 5.25, 14.64], [8.816, 7.259, 13.504], [9.468, 9.083, 14.332], [8.698, 3.171, 15.805], [6.926, 0.599, 14.977], [2.537, 2.89, 17.035], [7.214, 6.91, 16.933], [7.438, 7.029, 19.92], [5.778, 9.065, 15.158], [5.004, 1.535, 15.24], [8.456, 9.973, 15.896], [0.985, 4.14, 15.059], [0.456, 6.963, 17.181]]}, "structure_after_r2SCAN": {"cell_angstrom": [10.5, 10.5, 30.0], "elements": "Si Si O O Si O Si O Si Si O O O O O O Si O O Si O O Si O O O O O Si O O O O Si O O Si Si O O Si O Si Si O O Si Si O O O O O O Si O O O O O O O Si O O Si O Si Si O O Si O O O Hf Hf O Hf Hf O Hf Hf O O O O O O Hf O O O O O O O O O Hf Hf O O O Hf Hf O O O Hf O O O O Hf O Hf O O Hf Hf O Hf Hf Hf Hf O O O O O Hf O Hf O O O O O Hf O O O Hf In O Ga In O O O O Ga O O Ga Ga O In O O O O In Ga In O O O O O O In Ga", "tags": "101011110001111000100001101100000001100111100011101010011100011000010001112212221112122122111221222121121112122221211122121121211122221121211122111111111111111111111111111111", "positions_angstrom": [[0.656, 4.15, 11.844], [3.743, 7.962, 6.222], [4.424, 10.329, 13.009], [6.683, 7.696, 8.117], [8.933, 6.422, 12.044], [1.155, 7.677, 9.607], [7.273, 0.349, 11.761], [2.736, 5.634, 9.267], [7.82, 4.75, 7.275], [2.595, 2.684, 7.552], [5.491, 1.182, 6.389], [5.686, 7.776, 12.844], [4.622, 5.485, 12.376], [6.256, 1.55, 12.241], [6.424, 10.114, 10.532], [7.615, 5.301, 8.794], [2.109, 6.927, 8.532], [10.08, 1.79, 8.388], [5.946, 6.828, 10.46], [6.416, 6.373, 9.002], [4.412, 10.348, 8.351], [3.906, 3.559, 7.871], [4.159, 0.345, 6.814], [8.702, 0.961, 11.354], [7.512, 10.014, 13.139], [9.396, 4.462, 7.112], [4.035, 2.748, 12.65], [4.245, 0.996, 10.664], [6.806, 7.455, 6.506], [1.114, 6.364, 7.4], [6.284, 1.548, 8.885], [2.072, 2.208, 8.988], [2.573, 7.153, 5.37], [4.028, 4.717, 8.992], [5.128, 5.672, 8.339], [0.218, 3.561, 10.378], [10.075, 8.112, 9.66], [6.64, 1.864, 7.32], [7.368, 5.939, 6.25], [2.239, 4.616, 11.76], [4.893, 8.921, 13.712], [10.205, 5.453, 12.092], [10.138, 0.165, 11.461], [9.496, 8.738, 6.578], [3.752, 9.564, 5.922], [1.523, 3.654, 6.878], [4.656, 1.275, 12.205], [0.594, 2.169, 9.623], [4.434, 3.984, 10.369], [0.493, 5.216, 5.182], [7.426, 5.722, 12.161], [6.892, 3.44, 7.043], [0.599, 3.234, 13.143], [9.544, 8.254, 8.139], [1.056, 6.641, 5.808], [9.103, 7.188, 10.611], [9.965, 9.534, 10.334], [0.051, 10.106, 12.892], [3.296, 7.754, 7.787], [2.926, 1.389, 6.661], [8.011, 1.134, 6.922], [0.76, 1.126, 10.835], [3.767, 4.168, 11.833], [10.473, 7.84, 5.625], [5.292, 7.533, 5.89], [9.605, 1.288, 6.894], [10.063, 10.273, 6.512], [5.331, 0.438, 9.582], [0.107, 3.94, 6.174], [7.954, 8.522, 6.035], [10.096, 2.412, 5.786], [5.946, 6.406, 12.002], [3.237, 2.831, 20.736], [1.301, 9.86, 20.733], [2.015, 4.089, 22.798], [8.735, 0.588, 24.18], [3.877, 1.425, 16.768], [4.734, 7.594, 22.605], [3.488, 0.59, 24.19], [6.149, 2.34, 23.08], [9.46, 4.904, 14.942], [0.875, 1.81, 17.388], [5.646, 8.364, 17.033], [9.986, 4.092, 22.594], [0.634, 2.098, 20.962], [9.985, 0.591, 22.598], [4.784, 2.344, 24.556], [9.315, 9.011, 20.396], [4.734, 0.594, 22.602], [0.902, 5.84, 23.08], [10.374, 2.544, 15.823], [8.115, 0.978, 19.683], [0.341, 3.34, 18.581], [9.983, 7.591, 22.595], [2.014, 7.592, 22.8], [6.437, 4.275, 19.012], [10.032, 2.343, 24.554], [7.592, 9.341, 24.604], [7.592, 5.836, 24.609], [6.158, 0.58, 19.887], [6.149, 9.34, 23.082], [3.713, 4.886, 18.987], [4.339, 6.688, 16.421], [2.342, 2.34, 24.616], [9.511, 7.107, 20.403], [9.934, 0.329, 20.329], [4.043, 9.782, 16.972], [2.343, 9.341, 24.615], [2.348, 0.927, 18.667], [3.487, 7.59, 24.192], [7.264, 0.59, 22.788], [4.734, 4.098, 22.604], [2.014, 0.59, 22.802], [4.702, 7.86, 18.81], [0.901, 2.34, 23.084], [5.253, 1.664, 18.328], [7.853, 5.627, 18.368], [5.668, 5.75, 21.064], [10.033, 9.336, 24.554], [8.738, 7.587, 24.181], [0.133, 4.054, 20.353], [7.591, 2.338, 24.603], [2.717, 0.998, 20.701], [5.688, 7.626, 20.463], [0.9, 9.34, 23.083], [3.347, 4.918, 17.104], [7.264, 4.09, 22.79], [7.671, 1.806, 16.884], [4.17, 10.241, 20.135], [3.546, 8.069, 14.191], [7.261, 7.588, 22.796], [3.487, 4.09, 24.191], [10.033, 5.838, 24.551], [8.737, 4.088, 24.179], [0.704, 5.923, 20.892], [9.738, 6.787, 18.338], [4.784, 5.841, 24.566], [7.778, 4.358, 16.821], [2.341, 5.841, 24.611], [4.854, 3.99, 20.414], [10.12, 0.374, 18.21], [5.967, 2.296, 20.94], [4.786, 9.343, 24.561], [6.147, 5.838, 23.088], [2.92, 9.259, 18.826], [1.811, 8.159, 17.614], [8.325, 0.204, 17.622], [7.801, 6.066, 15.01], [3.137, 4.746, 14.75], [1.41, 5.497, 16.637], [6.394, 9.38, 21.026], [7.35, 2.784, 14.452], [4.19, 6.222, 14.603], [8.924, 4.976, 20.014], [6.737, 9.768, 18.082], [5.65, 3.464, 14.841], [6.473, 3.021, 17.663], [2.06, 0.624, 15.997], [2.254, 9.089, 15.72], [0.393, 8.091, 15.427], [5.033, 3.66, 16.597], [5.904, 5.324, 14.497], [8.797, 7.308, 13.432], [9.442, 9.129, 14.258], [8.721, 3.265, 15.624], [6.955, 0.685, 14.88], [2.559, 2.976, 16.872], [7.218, 7.028, 16.811], [7.474, 7.124, 19.737], [5.773, 9.164, 15.064], [5.031, 1.601, 15.09], [8.471, 10.065, 15.814], [1.007, 4.216, 14.915], [0.482, 7.04, 17.005]]}, "run_times": ["melt and quench of 2 cells with the learned potential PET-MAD, 64 runs (174 atoms): 2,272 to 5,808 s each on 4 vCPUs (AMD EPYC, Intel Xeon).", "r²SCAN relaxation, 127 runs (174 atoms): 98 to 1,355 s each on 16 vCPUs (AMD EPYC, Intel Xeon).", "HSE06 single point, 4 runs (174 atoms): 565 to 763 s each on 16 vCPUs (AMD EPYC)."]}